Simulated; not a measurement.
{"title": "Selective deposition: binding and first reactions of Hf(NEtMe)₄ [tetrakis(ethylmethylamido)hafnium] on Si(100)-(2×1), with one OH and one H on each dimer, and every OH on the same side of the row", "notation": "A star marks what is bound to the surface. NEtMe is ethylmethylamido.", "series": [{"series": "Selective deposition: Hf(NEtMe)₄ [tetrakis(ethylmethylamido)hafnium] on each surface", "what_changes": "the surface"}, {"series": "Selective deposition: each precursor on Si(100)-(2×1), with one OH and one H on each dimer, and every OH on the same side of the row", "what_changes": "the precursor"}], "method": {"slab": "The slab was cut from the bulk crystal, with 7 atomic layers and an H-capped back. The lowest 2 layers and their H are held. The best arrangements from annealing with the learned potential PET-MAD-S were at most 0.01 eV lower in DFT. For this record DFT relaxed all but the 32 held atoms of the slab's 84 (Si₅₆H₂₄O₄), in a periodic cell of 10.87 by 10.87 Å at 90° (1.18 nm²) that is 32.5 Å high.", "dft": "Plane-wave PAW DFT, with a cutoff of 540 eV (around which the plane waves fade out), a 2×2 mesh of k-points shifted from Γ by 0.5 and 0.5 of a step, Gaussian smearing of 0.01 eV and a dipole correction. Each gas is one molecule in a box, at the same cutoff. Structures were converged on r²SCAN+rVV10's own forces, to 0.03 eV/Å unless a doubt says otherwise, by our optimiser, in which a learned potential only chooses the next point. Each energy is then a single point with a search for lower electronic states, magnetic ones included. The values in HSE06-D3(BJ), optB88-vdW, rev-vdW-DF2 and ωB97M-V are such single points on r²SCAN+rVV10's structures, and not those methods' own minima or saddles.", "search_for_poses": "Poses of the whole molecule were proposed by the learned potential PET-MAD-S 1.6.0 and another learned potential, from 240 starts and by brief heating. DFT relaxed 7 of the lowest. The bound state is the lowest that stayed whole, of those and of the reactions' own starts, and a lower one may exist.", "search_for_reactions": "The sorts of reaction were chosen by rule, from the molecule's groups and the face's sites. Each was searched with the potential PET-MAD (PET-MAD-S 1.6, learned from r²SCAN without spin), with D3(BJ) added, from many docked starts at a few sites of each kind and from the lowest poses, by climbing from half-made bonds and by driving them. A second search with a learned potential proposed further paths. DFT followed the likeliest paths of the likeliest sorts, going by their tops and by how firmly their products are held. A product is its own path's, and a lower one may lie at another site. A saddle has a negative curvature in DFT, and was followed down on both sides. No barrier was searched for between the gas, the bound state and a path's own start. A lower path, or another reaction altogether, may exist.", "warnings": "The optimiser's points go through the program's interface for dynamics, which can warn of a trajectory's energy whenever the search jumps to an unrelated structure. A real change of electronic state at a given structure shows against its single point, and is then listed as a doubt.", "states": "All of these are r²SCAN+rVV10's, unless a key names another method. An atom's number is its place in the cell, and a bonded neighbour is any atom within about 1.3 times the sum of the covalent radii, which at a saddle can be a mere contact. Energies count from the surface before the step, with any arriving gas far away. An imaginary wavenumber is from DFT's curvature along a direction that the optimiser's model gave, so its size is a lower limit. Bader's charges are left out where their basins were doubtful, and on a slab with covalent bonds between like atoms, where their signs can mislead. Löwdin's are on another scale, and are too positive by the electrons that their orbitals miss, as their mean shows. A slab's gap and edges are those of the whole thin slab at its k-points, surface states and underside included, so they aren't the material's own. Those points omit Γ, so they can overstate even the slab's gap, and serve only to compare states. Where a molecule has no bound empty level, its LUMO is a state of its box. The dipole is the whole cell's, and is positive where its positive end is on top. Positions are those of the molecule and the atoms that hold it, with the vacuum along +z."}, "known_errors": ["This method's transition states missed our check against measurements: r²SCAN+rVV10 put 18 of 19, mostly of small molecules on silicon and metals, lower against the gas than experiments do, and was off by 0.38 eV on average (76% of their mean size, or 3.7 decades in a rate at 250 °C), and rev-vdW-DF2 by 0.30 eV (59%). A second check judged r²SCAN+rVV10's mean errors by pass marks that we fixed beforehand. Its measurements are mostly of small molecules, and its desorptions mostly of weakly bound ones, near 200 K. The 55 free-energy barriers to desorption from metals were 22% off, mostly too high, which passes, but is no better than guessing one value for all (rev-vdW-DF2 was 30% off, mostly too low, and misses). Without Au and Ag r²SCAN+rVV10's error is 32%, which would miss. The 31 on bare oxides and graphite were 18% off, which passes (rev-vdW-DF2 was 29% off, and misses). The 20 prefactors of desorption were 1.5 decades off, mostly too high, which only just passes, but is no better than guessing one value for all. The 16 free-energy barriers to a first reaction on metals were 26% off, mostly too low, which misses (rev-vdW-DF2 was 26% off, mostly too low, and misses). The 14 free-energy barriers to a layer's decomposition on metals were 51% off, mostly too high, which misses, and is no better than guessing one value for all (rev-vdW-DF2 was 50% off, and misses). The worst was four times too high, in a perfect layer that left its fragments no free site, and 3 more layers gave no value. The 10 chances that a precursor reacts at a collision were 4.2 decades off, too high in 8, which misses, and is no better than guessing one value for all (rev-vdW-DF2 was 4.0 decades off, too high in 8, and misses). About half of those references are our estimates from the dose that saturates a face, whereas the calculation is for its best site. The 12 chances that H₂ or CH₄ reacts at a collision with a metal were 1.6 decades off, too high in 12, which passes (rev-vdW-DF2 was 1.0 decades off, too high in 10, and passes). The 43 full layers' densities were 27% off, which misses. On metals the outcome was right for 42 of 43 molecules that react on heating, and 18 of 27 that leave whole, which misses. Another 5 of its slowest cases hadn't ended. No rate was checked for a precursor of Mo, Ru or Hf, on a native oxide, or for any precursor on a layer.", "In r²SCAN+rVV10, 39 bound states moved by 0.02 eV on average (1% of the binding), and by 0.2 eV at most. The tops of 34 fastest reactions moved by 0.11 eV (11% of the barrier): four were lower by 0.1 to 0.5 eV, and three were higher, the worst by 0.8 and 1.2 eV. Once a slower reaction's top fell by 0.5 eV, which made it the fastest. Both searches share their potentials and their rules for sites, so they can miss the same path.", "Outside the rates, energies are electronic ones, extrapolated to no smearing, with no zero-point, thermal or entropy terms and no spin–orbit coupling. They hold for this slab and coverage, and the slab's size wasn't varied for this case.", "The face is one ideal slab, without steps, defects or impurities other than any that its description names, and it carries one such molecule in each cell.", "These are calculated steps on ideal slabs, and no forecast of whether or where a film grows, even where the methods agree. A rule that we built on such steps called 22 of 50 published cases of selective deposition rightly (44%), where always saying “no selectivity” gets 25."], "doubts": ["Some of these results are doubtful; see the notes after them."], "binding": {"value": {"quantity": "adsorption energy, which is negative where it binds. With its sign turned it's the barrier to desorption, if none lies in the way of adsorption", "eV": {"r²SCAN+rVV10": -1.26, "HSE06-D3(BJ)": -1.29, "optB88-vdW": -1.5, "rev-vdW-DF2": -1.14, "ωB97M-V": -1.34}, "agreement": "The slab's 5 methods with dispersion agree on the sign, and span 0.36 eV, or 29% of r²SCAN+rVV10's value."}, "relaxed_poses_above_the_lowest_in_r²SCAN+rVV10_eV": "0.00 (it reacted), 0.19 (it reacted), 1.31, 1.38, 1.44, 1.47, 1.48. These are the relaxations' own energies, before any search for a lower magnetic state.", "held_by": "1 bond between its Hf and the face's O and 2 hydrogen bonds between its N and the face's H", "shortest_distances_Å": {"its Hf to the face's O": 2.43, "its N to the face's H": 1.68}, "its_most_stretched_bond": "Hf–N, by 5%", "states": {"the surface alone": {"bonded_neighbours_Å": {"H82": "O81 0.96", "O83": "H84 0.96, Si56 1.67"}, "loewdin_charges_e": {"H82": 0.43, "O83": -0.75, "mean of all atoms": 0.04}, "gap_eV": {"r²SCAN+rVV10": 1.54, "HSE06-D3(BJ)": 1.99}, "band_edges_from_the_vacuum_eV": {"r²SCAN+rVV10": {"highest_filled": -4.92, "lowest_empty": -3.38}, "HSE06-D3(BJ)": {"highest_filled": -5.22, "lowest_empty": -3.23}}, "dipole_e_Å": 0.22}, "the free molecule": {"bonded_neighbours_Å": {"Hf85": "N100 2.03, N88 2.04, N124 2.05, N112 2.05", "N88": "C89 1.45, C87 1.45, Hf85 2.04"}, "loewdin_charges_e": {"Hf85": 1.3, "N88": -0.44, "mean of all atoms": 0.03}, "homo_lumo_gap_eV": {"r²SCAN+rVV10": 4.32, "HSE06-D3(BJ)": 4.78}}, "the bound molecule": {"bonded_neighbours_Å": {"H82": "O81 1.02", "O83": "H84 0.98, Si56 1.70, Hf85 2.43", "Hf85": "N112 2.04, N100 2.04, N124 2.08, N88 2.14, O83 2.43", "N88": "C89 1.46, C87 1.48, Hf85 2.14"}, "loewdin_charges_e": {"H82": 0.36, "O83": -0.71, "Hf85": 1.33, "N88": -0.46, "mean of all atoms": 0.04}, "gap_eV": {"r²SCAN+rVV10": 1.25, "HSE06-D3(BJ)": 1.97}, "dipole_e_Å": 0.23}}, "vibrations": {"method": "r²SCAN+rVV10, harmonic, with imaginary wavenumbers written as negative", "moving_atoms": "C12H34HfN4O", "zero_point_energy_less_the_reactants_eV": 0.07, "wavenumbers_per_cm": [3527, 3110, 3101, 3098, 3093, 3088, 3085, 3084, 3078, 3074, 3068, 3064, 3056, 3033, 3027, 3022, 3019, 3017, 3015, 3000, 2999, 2984, 2974, 2970, 2942, 2934, 2931, 2921, 2915, 2912, 2910, 2900, 2895, 2481, 1510, 1506, 1505, 1504, 1500, 1500, 1496, 1492, 1487, 1484, 1483, 1480, 1478, 1476, 1472, 1471, 1469, 1464, 1459, 1456, 1440, 1440, 1437, 1429, 1397, 1385, 1383, 1373, 1372, 1371, 1366, 1362, 1340, 1335, 1330, 1285, 1246, 1235, 1229, 1214, 1198, 1171, 1166, 1157, 1143, 1138, 1128, 1126, 1124, 1103, 1100, 1096, 1094, 1082, 1063, 1061, 1056, 1036, 1008, 993, 992, 984, 980, 897, 890, 880, 849, 801, 800, 798, 793, 627, 596, 571, 561, 551, 514, 429, 418, 407, 403, 342, 314, 308, 306, 302, 288, 279, 273, 262, 260, 242, 236, 233, 229, 225, 217, 199, 198, 195, 179, 175, 157, 150, 143, 133, 121, 120, 112, 102, 101, 95, 86, 80, 67, 62, 61, 49, 39, 35, 22, 18]}, "positions_Å": "Si56 11.44 13.10 14.94; O81 8.15 10.54 16.54; H82 8.47 11.30 17.15; O83 11.15 13.68 16.51; H84 11.71 14.44 16.75; Hf85 10.58 13.11 18.80; C86 6.36 11.53 18.71; C87 7.57 12.35 19.16; N88 8.59 12.66 18.13; C89 8.02 13.55 17.12; H90 5.86 11.96 17.85; H91 6.65 10.51 18.46; H92 5.64 11.49 19.53; H93 8.07 11.83 19.98; H94 7.19 13.30 19.57; H95 7.29 13.04 16.48; H96 7.50 14.41 17.58; H97 8.80 13.95 16.47; C98 9.91 11.25 22.60; C99 10.88 12.13 21.81; N100 10.25 12.97 20.81; C101 9.39 13.97 21.40; H102 9.34 10.60 21.94; H103 9.21 11.84 23.19; H104 10.46 10.61 23.30; H105 11.44 12.76 22.53; H106 11.62 11.50 21.32; H107 8.48 13.55 21.85; H108 9.05 14.69 20.64; H109 9.91 14.55 22.18; C110 10.61 9.70 18.93; C111 12.03 10.26 18.91; N112 12.05 11.70 18.77; C113 13.39 12.23 18.93; H114 10.08 9.93 18.00; H115 10.05 10.13 19.76; H116 10.62 8.62 19.05; H117 12.55 9.97 19.84; H118 12.60 9.79 18.09; H119 13.40 13.32 18.81; H120 14.09 11.82 18.19; H121 13.81 12.00 19.93; C122 13.22 16.37 19.61; C123 11.96 15.60 20.00; N124 11.18 15.10 18.88; C125 10.48 16.16 18.18; H126 13.73 16.75 20.50; H127 12.99 17.22 18.97; H128 13.93 15.71 19.09; H129 11.33 16.26 20.62; H130 12.24 14.76 20.64; H131 11.16 16.86 17.67; H132 9.87 16.77 18.87; H133 9.82 15.76 17.42"}, "reactions": [{"sort": "exchange of its NEtMe with the face's O–H", "equation": "O–H* + Hf(NEtMe)₄ → O–Hf(NEtMe)₃* + HNEtMe", "reacting_bonds": {"where_the_path's_search_began": "at an OH bonded to one Si, with that group's own hydrogen", "bonds_to_form": ["H74–N124", "Hf85–O73"], "bonds_to_break": ["O73–H74"], "bonds_free_to_break_or_stay": ["Hf85–N124"]}, "outcome": "No barrier was found along this path. DFT followed it downhill to the reacted state. It starts 0.36 eV below the reactants apart, with the gas's nearest atom 2.4 Å from one of the surface's.", "doubts": ["Some of these results are doubtful; see the notes after them."], "values": [{"quantity": "reaction energy with all the products on the surface, from the reactants apart", "eV": {"r²SCAN+rVV10": -2.57, "HSE06-D3(BJ)": -2.59, "optB88-vdW": -2.75, "rev-vdW-DF2": -2.36, "ωB97M-V": -2.73}, "agreement": "The slab's 5 methods with dispersion agree on the sign, and span 0.39 eV, or 15% of r²SCAN+rVV10's value."}, {"quantity": "reaction energy with the by-product in the gas, from the reactants apart", "eV": {"r²SCAN+rVV10": -1.66, "HSE06-D3(BJ)": -1.81, "optB88-vdW": -1.8, "rev-vdW-DF2": -1.6, "ωB97M-V": -1.71}, "agreement": "The slab's 5 methods with dispersion agree on the sign, and span 0.21 eV, or 13% of r²SCAN+rVV10's value."}, {"quantity": "desorption energy of the by-product, which includes the surface's relaxation afterwards, with no barrier searched for", "eV": {"r²SCAN+rVV10": 0.91, "HSE06-D3(BJ)": 0.79, "optB88-vdW": 0.95, "rev-vdW-DF2": 0.76, "ωB97M-V": 1.02}, "agreement": "The slab's 5 methods with dispersion agree on the sign, and span 0.26 eV, or 29% of r²SCAN+rVV10's value."}], "states": [{"state": "the path's start", "is": "no minimum, but the point from which DFT's free relaxation began, as the potential's search placed it", "energy_eV": -0.36, "lengths_Å": {"H74–N124": 3.07, "Hf85–O73": 4.31, "O73–H74": 0.97, "Hf85–N124": 2.07}}, {"state": "the path's end", "is": "a minimum", "energy_eV": -2.57, "lengths_Å": {"H74–N124": 1.02, "Hf85–O73": 2.06, "O73–H74": 2.28, "Hf85–N124": 2.42}, "bonded_neighbours_Å": {"O73": "Si49 1.62, Hf85 2.06", "H74": "N124 1.02", "Hf85": "N88 2.01, N100 2.07, N112 2.12, N124 2.42, O73 2.06", "N124": "H74 1.02, C125 1.47, C123 1.48, Hf85 2.42"}, "loewdin_charges_e": {"O73": -0.79, "H74": 0.32, "Hf85": 1.38, "N124": -0.35, "mean of all atoms": 0.04}, "gap_eV": {"r²SCAN+rVV10": 1.51, "HSE06-D3(BJ)": 1.96}, "dipole_e_Å": 0.55}, {"state": "the surface after the step", "is": "a minimum", "lengths_Å": {"Hf85–O73": 1.98}, "bonded_neighbours_Å": {"O73": "Si49 1.63, Hf85 1.98", "Hf85": "O73 1.98, N100 2.01, N88 2.02, N112 2.05, C113 2.84"}, "loewdin_charges_e": {"O73": -0.77, "Hf85": 1.35, "mean of all atoms": 0.04}, "gap_eV": {"r²SCAN+rVV10": 1.52, "HSE06-D3(BJ)": 1.97}, "band_edges_from_the_vacuum_eV": {"r²SCAN+rVV10": {"highest_filled": -4.37, "lowest_empty": -2.85}, "HSE06-D3(BJ)": {"highest_filled": -4.67, "lowest_empty": -2.7}}, "dipole_e_Å": 0.57}, {"state": "the leaving gas", "is": "a molecule of C₃H₉N", "lengths_Å": {"H74–N124": 1.01}, "bonded_neighbours_Å": {"H74": "N124 1.01", "N124": "H74 1.01, C125 1.45, C123 1.45"}, "loewdin_charges_e": {"H74": 0.3, "N124": -0.41, "mean of all atoms": 0.04}, "homo_lumo_gap_eV": {"r²SCAN+rVV10": 5.15, "HSE06-D3(BJ)": 5.6}}], "positions_Å": {"the surface after the step": "Si49 3.19 4.92 15.00; O73 2.71 5.25 16.52; Hf85 2.08 5.07 18.39; C86 0.10 8.62 19.33; C87 0.25 7.19 19.85; N88 0.47 6.19 18.82; C89 -0.70 5.96 17.98; H90 -0.78 8.72 18.69; H91 -0.02 9.31 20.17; H92 0.98 8.91 18.76; H93 -0.64 6.92 20.44; H94 1.10 7.15 20.54; H95 -0.49 5.18 17.24; H96 -1.56 5.62 18.57; H97 -1.01 6.85 17.42; C98 3.93 5.72 22.12; C99 4.17 5.02 20.78; N100 3.52 5.66 19.66; C101 4.08 6.95 19.29; H102 2.86 5.78 22.33; H103 4.33 6.73 22.12; H104 4.41 5.17 22.93; H105 5.25 4.95 20.60; H106 3.80 3.99 20.85; H107 3.91 7.72 20.06; H108 3.64 7.33 18.36; H109 5.16 6.89 19.10; C110 -0.57 2.99 19.79; C111 0.75 2.29 19.56; N112 1.69 3.09 18.78; C113 2.93 2.36 18.54; H114 -1.07 3.19 18.84; H115 -0.43 3.95 20.31; H116 -1.23 2.37 20.40; H117 1.22 2.04 20.53; H118 0.58 1.33 19.05; H119 3.68 2.99 18.04; H120 2.78 1.49 17.90; H121 3.38 2.01 19.48"}, "notes_on_the_results": {"doubts": ["In the path's start the molecule comes within 2.7 Å of its periodic image, so the values are those of a crowded layer."]}}, {"sort": "exchange of its NEtMe with the face's Si–H", "equation": "Si–H* + Hf(NEtMe)₄ → Si–Hf(NEtMe)₃* + HNEtMe", "reacting_bonds": {"where_the_path's_search_began": "at a SiH bonded to three Si, with that group's own hydrogen", "bonds_to_form": ["H77–N112", "Hf85–Si51"], "bonds_to_break": ["Si51–H77"], "bonds_free_to_break_or_stay": ["Hf85–N112"]}, "outcome": "One saddle was found on the path.", "doubts": ["Some of these results are doubtful; see the notes after them."], "values": [{"quantity": "barrier, from the bound molecule to the highest saddle", "eV": {"r²SCAN+rVV10": 1.02, "HSE06-D3(BJ)": 0.95, "optB88-vdW": 1.07, "rev-vdW-DF2": 0.98, "ωB97M-V": 1.24}, "agreement": "The slab's 5 methods with dispersion span 0.29 eV, or 28% of r²SCAN+rVV10's value."}, {"quantity": "energy of the highest saddle, from the reactants apart", "eV": {"r²SCAN+rVV10": -0.24, "HSE06-D3(BJ)": -0.34, "optB88-vdW": -0.43, "rev-vdW-DF2": -0.16, "ωB97M-V": -0.1}, "agreement": "The slab's 5 methods with dispersion agree on the sign, and span 0.33 eV, or 137% of r²SCAN+rVV10's value."}, {"quantity": "reaction energy with all the products on the surface, from the reactants apart", "eV": {"r²SCAN+rVV10": -0.56, "HSE06-D3(BJ)": -0.8, "optB88-vdW": -0.74, "rev-vdW-DF2": -0.46, "ωB97M-V": -0.63}, "agreement": "The slab's 5 methods with dispersion agree on the sign, and span 0.34 eV, or 61% of r²SCAN+rVV10's value."}, {"quantity": "reaction energy with the by-product in the gas, from the reactants apart", "eV": {"r²SCAN+rVV10": -0.21, "HSE06-D3(BJ)": -0.42, "optB88-vdW": -0.33, "rev-vdW-DF2": -0.19, "ωB97M-V": -0.22}, "agreement": "The slab's 5 methods with dispersion agree on the sign, and span 0.23 eV, or 110% of r²SCAN+rVV10's value."}, {"quantity": "desorption energy of the by-product, which includes the surface's relaxation afterwards, with no barrier searched for", "eV": {"r²SCAN+rVV10": 0.35, "HSE06-D3(BJ)": 0.37, "optB88-vdW": 0.41, "rev-vdW-DF2": 0.27, "ωB97M-V": 0.41}, "agreement": "The slab's 5 methods with dispersion agree on the sign, and span 0.14 eV, or 40% of r²SCAN+rVV10's value."}], "notes": ["HSE06-D3(BJ)'s values are less sure, since the program warned of the saddle and the path's end (dispersion reference change)."], "states": [{"state": "the saddle", "is": "a saddle", "energy_eV": -0.24, "lengths_Å": {"H77–N112": 1.31, "Hf85–Si51": 4.43, "Si51–H77": 1.86, "Hf85–N112": 2.15}, "angles_deg": {"Si51–H77–N112": 164, "Hf85–N112–H77": 103, "H77–Si51–Hf85": 20, "N112–Hf85–Si51": 41}, "imaginary_wavenumber_per_cm": 957, "bonded_neighbours_Å": {"Si51": "H77 1.86, Si46 2.37, Si43 2.38, Si56 2.41", "H77": "N112 1.31, Si51 1.86", "Hf85": "N88 2.01, N100 2.01, N124 2.05, N112 2.15, C125 2.74, C89 2.86", "N112": "H77 1.31, C113 1.47, C111 1.48, Hf85 2.15"}, "loewdin_charges_e": {"Si51": -0.22, "H77": 0.13, "Hf85": 1.32, "N112": -0.37, "mean of all atoms": 0.04}, "gap_eV": {"r²SCAN+rVV10": 1.54, "HSE06-D3(BJ)": 1.98}, "dipole_e_Å": 1.03}, {"state": "the path's end", "is": "a minimum", "energy_eV": -0.56, "lengths_Å": {"H77–N112": 1.02, "Hf85–Si51": 3.37, "Si51–H77": 2.63, "Hf85–N112": 2.31}, "bonded_neighbours_Å": {"Si51": "Si43 2.40, Si46 2.42, Si56 2.45, Hf85 3.37", "H77": "N112 1.02", "Hf85": "N88 2.00, N100 2.05, N124 2.08, N112 2.31, C125 2.67, Si51 3.37", "N112": "H77 1.02, C113 1.47, C111 1.48, Hf85 2.31"}, "loewdin_charges_e": {"Si51": -0.36, "H77": 0.3, "Hf85": 1.27, "N112": -0.33, "mean of all atoms": 0.04}, "gap_eV": {"r²SCAN+rVV10": 1.53, "HSE06-D3(BJ)": 1.97}, "dipole_e_Å": 0.88}, {"state": "the surface after the step", "is": "a minimum", "lengths_Å": {"Hf85–Si51": 2.84}, "bonded_neighbours_Å": {"Si51": "Si46 2.39, Si43 2.39, Si56 2.44, Hf85 2.84", "Hf85": "N88 1.99, N100 2.01, N124 2.04, C87 2.76, C125 2.81, Si51 2.84"}, "loewdin_charges_e": {"Si51": -0.33, "Hf85": 1.19, "mean of all atoms": 0.04}, "gap_eV": {"r²SCAN+rVV10": 1.54, "HSE06-D3(BJ)": 1.98}, "band_edges_from_the_vacuum_eV": {"r²SCAN+rVV10": {"highest_filled": -4.27, "lowest_empty": -2.73}, "HSE06-D3(BJ)": {"highest_filled": -4.59, "lowest_empty": -2.61}}, "dipole_e_Å": 0.63}], "notes_on_the_results": {"doubts": ["In the saddle the molecule comes within 2.9 Å of its periodic image, so the values are those of a crowded layer."]}}], "other_sorts_that_were_searched": [{"sort": "a swap of its NEtMe for the hydrogen of the face's Si–H", "equation": "Si–H* + Hf(NEtMe)₄ → Si–NEtMe* + HfH(NEtMe)₃", "outcome": "The potential ranked it behind those above, so DFT didn't follow it."}], "rates": {"about": "Rates are by transition-state theory, from each named method's energies on r²SCAN+rVV10's structures, with a value for each temperature. The spread is the range of the methods' logarithms. rev-vdW-DF2 and optB88-vdW are close kin, so their agreement shows little. Gases are ideal, with their translation, rigid rotation, symmetry number and spin. Calculated vibrations are r²SCAN+rVV10's harmonic ones, of the whole molecule and of the surface's light atoms that it engages. A small imaginary one counts as real, and any under 50 cm⁻¹ is raised to that. Estimated vibrations come from a rule of ours, which turns a gas's rigid motions into soft vibrations and is fitted to calculated ones, so their prefactors are only typical ones. On 919 calculated states, most of them outside that fit, it misses the free energy's thermal part by 12% on average (about 13-fold in a rate at 280 °C), and by far more with bulky ligands, so it's shifted to match a like calculated state where there is one. Every site is taken to cover 0.2 nm², to match the calculated one, to ignore its neighbours and to trap each molecule that strikes it while it's empty. Desorption follows from that by detailed balance. “At once” marks a constant over kT/h, about 10¹³ s⁻¹, where this theory fails and no spread is given. A reaction's rate is how fast an unreacted site is converted for good, if that were its only reaction. A product can fall back until its by-product leaves, or until a further step uses it up, which is assumed to take a second. Only the time that a site spends unreacted is counted, so a rate can exceed that step's. A reaction with no barrier, whose product lies below the bound molecule, is taken straight from the gas, with no wait as that molecule, so its rate is an upper limit. The rate includes the wait for a molecule, so it can't exceed the collisions, and methods that all reach that limit may still differ on the barrier. Tunnelling, other conformers and a weakly bound molecule's free gliding are left out, so the spread isn't the whole error. These are single steps on an ideal face, and not rates of growth.", "celsius": [150, 250, 350, 450], "gas_pressure_Pa": 10, "log10_collisions_with_a_site_per_second": [4.1, 4.1, 4.0, 4.0], "the_whole_molecule": {"vibrations": "calculated", "entropy_of_adsorption_J_per_mol_K_at_250_C_and_1_bar": -274, "desorption": {"log10_prefactor_per_second_at_250_C": 22.2, "arrhenius_activation_energy_eV_at_250_C": {"r²SCAN+rVV10": 1.18, "rev-vdW-DF2": 1.06, "optB88-vdW": 1.42, "HSE06-D3(BJ)": 1.21, "ωB97M-V": 1.26}, "log10_rate_constant_per_second": {"r²SCAN+rVV10": [8.0, 10.8, 12.6, "at once"], "rev-vdW-DF2": [9.5, 11.9, "at once", "at once"], "optB88-vdW": [5.2, 8.5, 10.6, 12.2], "HSE06-D3(BJ)": [7.7, 10.5, 12.3, "at once"], "ωB97M-V": [7.1, 10.0, 11.9, "at once"], "spread": [4.3, 3.4, null, null]}}, "log10_share_of_sites_taken_if_it_did_not_react": {"r²SCAN+rVV10": [-3.9, -6.7, -8.6, -9.9], "rev-vdW-DF2": [-5.4, -7.9, -9.5, -10.7], "optB88-vdW": [-1.1, -4.4, -6.6, -8.2], "HSE06-D3(BJ)": [-3.6, -6.4, -8.3, -9.7], "ωB97M-V": [-3.0, -6.0, -7.9, -9.3], "spread": [4.3, 3.5, 2.9, 2.5]}}, "reactions": [{"equation": "O–H* + Hf(NEtMe)₄ → O–Hf(NEtMe)₃* + HNEtMe", "note": "No barrier was found on the path to its product, so its rate is an upper limit.", "vibrations": "calculated", "desorption_of_its_by_product": {"log10_prefactor_per_second_at_250_C": 19.3, "arrhenius_activation_energy_eV_at_250_C": {"r²SCAN+rVV10": 0.79, "optB88-vdW": 0.82, "HSE06-D3(BJ)": 0.66, "ωB97M-V": 0.9}, "log10_rate_constant_per_second": {"r²SCAN+rVV10": [9.9, 11.8, 13.0, "at once"], "rev-vdW-DF2": [11.7, "at once", "at once", "at once"], "optB88-vdW": [9.5, 11.4, 12.7, "at once"], "HSE06-D3(BJ)": [11.4, 13.0, "at once", "at once"], "ωB97M-V": [8.6, 10.7, 12.0, 13.0], "spread": [3.1, null, null, null]}}, "log10_chance_that_a_colliding_molecule_reacts_before_it_leaves": {"r²SCAN+rVV10": [0.0, 0.0, 0.0, 0.0], "rev-vdW-DF2": [0.0, 0.0, 0.0, 0.0], "optB88-vdW": [0.0, 0.0, 0.0, 0.0], "HSE06-D3(BJ)": [0.0, 0.0, 0.0, 0.0], "ωB97M-V": [0.0, 0.0, 0.0, 0.0], "spread": [0.0, 0.0, 0.0, 0.0]}, "log10_rate_per_site_per_second_if_it_were_the_only_reaction": {"r²SCAN+rVV10": [4.1, 4.1, 4.0, 4.0], "rev-vdW-DF2": [4.1, 4.1, 4.0, 4.0], "optB88-vdW": [4.1, 4.1, 4.0, 4.0], "HSE06-D3(BJ)": [4.1, 4.1, 4.0, 4.0], "ωB97M-V": [4.1, 4.1, 4.0, 4.0], "spread": [0.0, 0.0, 0.0, 0.0]}}, {"equation": "Si–H* + Hf(NEtMe)₄ → Si–Hf(NEtMe)₃* + HNEtMe", "vibrations": "calculated and estimated", "over_its_transition_state_from_the_bound_molecule": {"log10_prefactor_per_second_at_250_C": 13.1, "log10_rate_constant_per_second": {"r²SCAN+rVV10": [1.1, 3.4, 4.9, 6.1], "rev-vdW-DF2": [1.5, 3.7, 5.2, 6.3], "optB88-vdW": [0.5, 2.9, 4.5, 5.7], "HSE06-D3(BJ)": [1.9, 4.0, 5.5, 6.6], "ωB97M-V": [-1.5, 1.3, 3.2, 4.6], "spread": [3.4, 2.7, 2.3, 2.0]}}, "log10_rate_per_site_per_second_if_it_were_the_only_reaction": {"r²SCAN+rVV10": [-2.9, -3.3, -3.6, -3.8], "rev-vdW-DF2": [-3.8, -4.1, -4.3, -4.4], "optB88-vdW": [-0.7, -1.5, -2.1, -2.5], "HSE06-D3(BJ)": [-1.7, -2.4, -2.8, -3.1], "ωB97M-V": [-4.5, -4.7, -4.8, -4.8], "spread": [3.8, 3.2, 2.7, 2.3]}}]}, "notes_on_the_results": {"doubts": ["The bound molecule comes within 2.7 Å of its periodic image, so its energy includes that contact."]}, "run_times": ["placing of the adsorbate's starts, by geometry alone: 7 s on 4 vCPUs (AMD EPYC).", "relaxations with a learned potential, and not DFT, 2 runs (133 atoms): 2 to 73 s each on one shared H100.", "anneals by molecular dynamics, and relaxations with a learned potential, and not DFT, 3 runs (120 to 133 atoms): 34 to 73 s each on one shared H100.", "search for poses with the learned potential PET-MAD-S 1.6.0 and D3 (133 atoms): 1,982 s on 16 vCPUs (Intel Xeon).", "r²SCAN+rVV10 relaxation, with the learned potential PET-MAD choosing the steps, 15 runs (84 to 133 atoms): 45 to 526 s each on 16 vCPUs (AMD EPYC, Intel Xeon).", "r²SCAN+rVV10 single point, with a search for lower electronic states, 15 runs (84 to 133 atoms): 61 to 448 s each on 16 vCPUs (AMD EPYC, Intel Xeon).", "r²SCAN+rVV10 relaxation of a molecule in the DFT code, with the learned potential PET-MAD choosing the steps (49 atoms): 53 s on 16 vCPUs (AMD EPYC).", "r²SCAN+rVV10 single point of a molecule in the DFT code, with a search for lower electronic states (49 atoms): 85 s on 16 vCPUs (AMD EPYC).", "search for the step's paths with the learned potential PET-MAD and D3(BJ), 3 runs (133 atoms): 6,524 to 8,469 s each on 16 vCPUs (AMD EPYC, Intel Xeon).", "first guesses at the step's saddles with the learned potential PET-MAD and D3(BJ), 3 runs (133 atoms): 534 to 596 s each on 16 vCPUs (Intel Xeon).", "searches for saddles and their ends with a learned potential, and not DFT, 9 runs (133 atoms): 13 to 743 s each on one shared H100.", "turning groups about their bonds, with no energies, 3 runs: 4 to 6 s each on 4 vCPUs (AMD EPYC, Intel Xeon).", "checks of the proposed structures with the learned potential PET-MAD and D3(BJ), 3 runs (133 atoms): 554 to 1,069 s each on 8 vCPUs (AMD EPYC).", "r²SCAN+rVV10 search for saddles and their ends in the DFT code, with the learned potential PET-MAD choosing the steps, 2 runs (133 atoms): 240 to 1,226 s each on 32 vCPUs (AMD EPYC).", "r²SCAN+rVV10 relaxation of a molecule in the DFT code, with the learned potential PET-MAD choosing the steps, 2 runs (13 atoms): 21 to 26 s each on 8 vCPUs (AMD EPYC).", "r²SCAN+rVV10 single point of a molecule in the DFT code, with a search for lower electronic states, 2 runs (13 atoms): 30 to 172 s each on 8 vCPUs (AMD EPYC, Intel Xeon).", "rev-vdW-DF2 single point of a molecule in the DFT code, with a search for lower electronic states (49 atoms): 31 s on 16 vCPUs (AMD EPYC).", "optB88-vdW single point of a molecule in the DFT code, with a search for lower electronic states (49 atoms): 30 s on 16 vCPUs (AMD EPYC).", "HSE06-D3(BJ) single point of a molecule in the DFT code, with a search for lower electronic states (49 atoms): 14 s on one H200.", "ωB97M-V single point of a molecule in the DFT code, with a search for lower electronic states (49 atoms): 20 s on one H200.", "rev-vdW-DF2 single point of a molecule in the DFT code, with a search for lower electronic states, 2 runs (13 atoms): 23 to 40 s each on 8 vCPUs (AMD EPYC, Intel Xeon).", "optB88-vdW single point of a molecule in the DFT code, with a search for lower electronic states, 2 runs (13 atoms): 22 to 28 s each on 8 vCPUs (AMD EPYC, Intel Xeon).", "HSE06-D3(BJ) single point of a molecule in the DFT code, with a search for lower electronic states, 2 runs (13 atoms): 29 to 49 s each on 8 vCPUs (AMD EPYC, Intel Xeon).", "ωB97M-V single point of a molecule in the DFT code, with a search for lower electronic states, 2 runs (13 atoms): 67 to 125 s each on 8 vCPUs (AMD EPYC, Intel Xeon).", "rev-vdW-DF2 single point, with a search for lower electronic states, 2 runs (84 to 133 atoms): 83 to 84 s each on 16 vCPUs (AMD EPYC, Intel Xeon).", "optB88-vdW single point, with a search for lower electronic states, 2 runs (84 to 133 atoms): 70 to 194 s each on 16 vCPUs (Intel Xeon).", "HSE06-D3(BJ) single point, with a search for lower electronic states, 2 runs (84 to 133 atoms): 489 to 862 s each on 16 vCPUs (Intel Xeon).", "ωB97M-V single point, with a search for lower electronic states, 2 runs (84 to 133 atoms): 1,022 to 6,243 s each on 16 vCPUs (AMD EPYC, Intel Xeon).", "rev-vdW-DF2 single points on 2 structures in the DFT code, with a search for lower electronic states (133 atoms): 330 s on 16 vCPUs (AMD EPYC).", "optB88-vdW single points on 2 structures in the DFT code, with a search for lower electronic states (133 atoms): 183 s on 16 vCPUs (Intel Xeon).", "HSE06-D3(BJ) single points on 2 structures in the DFT code, with a search for lower electronic states (133 atoms): 1,162 s on 16 vCPUs (Intel Xeon).", "a run of the DFT code that needed more memory, 2 runs (120 to 133 atoms): 2,973 to 3,409 s each on 16 vCPUs (AMD EPYC, Intel Xeon).", "ωB97M-V single points on 2 structures in the DFT code, with a search for lower electronic states (133 atoms): 3,035 s on 32 vCPUs (AMD EPYC).", "rev-vdW-DF2 single points on 4 structures in the DFT code, with a search for lower electronic states (133 atoms): 2,120 s on 16 vCPUs (Intel Xeon).", "optB88-vdW single points on 4 structures in the DFT code, with a search for lower electronic states (133 atoms): 901 s on 16 vCPUs (Intel Xeon).", "HSE06-D3(BJ) single points on 4 structures in the DFT code, with a search for lower electronic states (133 atoms): 3,294 s on 16 vCPUs (Intel Xeon).", "ωB97M-V single points on 4 structures in the DFT code, with a search for lower electronic states (133 atoms): 24,174 s on 32 vCPUs (Intel Xeon).", "r²SCAN+rVV10 force constants by finite differences in the DFT code, 15 runs (49 to 133 atoms): 264 to 4,594 s each on 16 vCPUs (AMD EPYC, Intel Xeon).", "r²SCAN+rVV10 force constants by finite differences in the DFT code (13 atoms): 775 s on 8 vCPUs (Intel Xeon)."]}